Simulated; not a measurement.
{"formula": "Hf5Si3", "space_group": "P6_3/mcm", "property": "phonon-limited electrical resistivity", "method": {"name": "Harmonic phonons and their coupling to the electrons by linear response in r²SCAN, without spin–orbit coupling, and then the Boltzmann equation, whose result our own script scales to the converged plasma energy", "program": "dft", "known_error": "In our tests it gave 0.35 to 1.6 times the measured resistivities of 37 compounds, and typically 0.85 times."}, "notes": ["The mesh of phonons stands for a supercell 16 Å wide. The electrons' smearing of 0.4 eV, with which the phonons were calculated, can hide a weak charge-density wave. For the sums over the Fermi surface, the phonons and their coupling were interpolated onto a much denser mesh.", "The resistivity that is given without an axis is the inverse of the conductivity's mean over directions, the mean free path is a mean too, and the plasma energy a root mean square.", "In our tests on 20 superconductors, λ in r²SCAN was typically 1.5 times the value inferred from experiment."], "caution": "Some of these results are doubtful; see the notes after them.", "values": {"resistivity_300K_microohm_cm": 37, "resistivity_by_axis_300K_microohm_cm": {"a": 49, "c": 24}, "resistivity_rise_300K_percent_per_K": 0.36, "resistivity_77K_microohm_cm": 6.0, "resistivity_of_8nm_wire_along_best_of_three_axes_300K_microohm_cm": 34, "current_weighted_mean_free_path_300K_nm": 6.6, "drude_lifetime_300K_fs": 15, "electronic_thermal_conductivity_by_wiedemann_franz_300K_W_per_m_K": 20, "plasma_energy_eV": 3.0, "plasma_energy_by_axis_eV": {"a": 2.6, "c": 3.7}, "root_mean_square_fermi_speed_1e6_m_per_s": 0.43, "states_of_both_spins_at_fermi_level_per_eV_per_atom": 0.35, "electron_phonon_coupling_lambda": 0.28, "transport_electron_phonon_coupling": 0.3, "phonon_energy_below_which_half_of_the_transport_coupling_lies_meV": 14, "phonon_energy_below_which_half_of_the_resistivity_at_77K_lies_meV": 13}, "structure": {"cell": {"a": 7.863, "c": 5.479}, "sites": [["Hf", "4d", "1/3", "2/3", 0], ["Hf", "6g", 0.2529, 0, 0.25], ["Si", "6g", 0.6096, 0, 0.25]], "relaxed_in": "r²SCAN", "starting_structure": "a calculated one from the Materials Project"}, "ground_state": {"method": "r²SCAN", "program": "dft", "energy_above_hull_meV_per_atom": 38, "magnetic_order": "none"}, "notes_on_the_results": {"notes": ["In μΩ cm, the resistivity is 1207 times the transport coupling, λ_tr, over the square of the plasma energy in eV, times 0.95 for how fully 300 K excites the phonons, and times 0.99 for the rest: the current favours the states that scatter least, and the bands change within kT of the Fermi level. The rise with temperature and the value at 77 K are by Ziman's formula, which at 77 K lay 10 to 80% above the full Boltzmann equation in our tests.", "The wire is a square one along c, the best of three directions at right angles, whose walls scatter every electron diffusely. Wires in other directions may differ: in our two tests on cubic metals, they gave up to 7% more in NiAl, and about twice as much in ReO₃.", "The mean free path isn't scaled to the converged plasma energy, and its convergence with the mesh for the Fermi surface wasn't checked. With an eighth of the points on the mesh for the Fermi surface, the resistivity comes out within 1%, and the wire's differs by under 1%. The full mesh's density of states is within 3% of the converged one. The phonons' own mesh wasn't refined. At q = (0, 0, 0.5) and q = (0.5, 0, 0.5) in the reciprocal axes of the cell that is given, where a distortion would double the primitive cell, the phonons are merely interpolated, so an instability there could be missed."]}, "run_times": {"this_property": ["r²SCAN single point, 2 runs (16 atoms): 7 s (45 k-points) and 26 s (441 k-points) on 4 vCPUs.", "r²SCAN relaxation (16 atoms, 175 k-points, 5 steps): 25 s on 4 vCPUs (Intel Xeon Platinum 8488C).", "r²SCAN DFPT electron–phonon coupling with its ground state, Boltzmann resistivity and Eliashberg equations (16 atoms, 96 k-points, 12-point q-mesh, 2,592-point fine k- and q-mesh): 28 min on 60 vCPUs (Intel Xeon).", "Together these used 28 vCPU-hours."]}}